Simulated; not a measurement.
{"formula": "Hg2CdO2(SO4)", "space_group": "P-1", "property": "band gap", "method": {"name": "HSE06, without phonons or spin–orbit coupling, but for the values that name the coupling", "program": "dft", "known_error": "In our tests on 31 oxides and halides of Zn, Cd, Ga, In, Ge, Sn or Sb, HSE06's gap was nearly always narrower than the measured one, by 0.55 eV on average."}, "notes": ["The change that spin–orbit coupling makes to the gap is from HSE06 made self-consistent with it.", "Coordinates of k are in the reciprocal axes of the conventional cell."], "values": {"band_gap_eV": 3.1, "gap_type": "indirect", "valence_top_at": "zone-boundary point k = (0, 0, 0.5)", "conduction_bottom_at": "Γ", "least_direct_gap_eV": 3.25, "least_direct_gap_at": "Γ", "band_gap_with_spin_orbit_eV": 3.11, "least_direct_gap_with_spin_orbit_eV": 3.25}, "structure": {"cell": {"a": 6.803, "b": 7.216, "c": 7.41, "alpha": 73.37, "beta": 66.46, "gamma": 63.3}, "sites": [["Hg", "2i", 0.1577, 0.3605, 0.2851], ["Hg", "2i", 0.3401, 0.6358, 0.7162], ["Cd", "2i", 0.3313, 0.1297, 0.7226], ["S", "2i", 0.2066, 0.8661, 0.195], ["O", "2i", 0.0352, 0.104, 0.6753], ["O", "2i", 0.1478, 0.4703, 0.7644], ["O", "2i", 0.2069, 0.0645, 0.0617], ["O", "2i", 0.3059, 0.691, 0.0806], ["O", "2i", 0.3439, 0.8203, 0.3274], ["O", "2i", 0.4508, 0.2015, 0.3636]], "relaxed_in": "r²SCAN", "starting_structure": "a measured one from the Crystallography Open Database"}, "ground_state": {"method": "r²SCAN", "program": "dft", "energy_above_hull_meV_per_atom": 0, "band_gap_eV": 1.92, "band_gap_with_spin_orbit_eV": 1.93, "magnetic_order": "none"}, "run_times": {"this_property": ["HSE06 single point with band energies, 2 runs (20 atoms): 28 s (3×3×3 k-mesh, bands at 1 k-point) and 47 s (36 k-points, bands at 6 k-points) on 16 vCPUs (AMD EPYC).", "HSE06+SOC single point with band energies (20 atoms, 3×3×3 k-mesh, bands at 1 k-point): 2.7 min on 32 vCPUs (AMD EPYC).", "Together these used 1.8 vCPU-hours."]}}